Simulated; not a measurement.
{"step": "RuCl* → Ru* + Cl*", "face": "RuAl(100)", "about": "Part of a network of reactions for the thermal atomic layer deposition of RuAl on itself. The slab was cut from the crystal at rev-vdW-DF2's lattice (a = 2.993 Å), and is 8.8 Å thick, with its lowest 57% of atoms held and Al outermost. In rev-vdW-DF2 it had the lowest surface energy of 8 endings of 5 low-index faces that aren't polar, each in its smallest cell, at chemical potentials midway between those of the film's equilibria with its two neighbouring solids. In rev-vdW-DF2's tests of this slab with Cl, CO and an adatom, a finer k-mesh than the energies' moved an energy of adsorption by up to 0.02 eV (0.9%), a wider cell (where the site was the same) by 0.02 eV (0.9%), and more held layers by 0.02 eV (1.2%), where the percentages are of those energies' mean size.", "method": "Plane-wave PAW DFT in our DFT code. rev-vdW-DF2 made the structures and vibrations, from starts that learned potentials proposed, and r²SCAN+rVV10, optB88-vdW and RPBE are single points on those structures. optB88-vdW is close kin to rev-vdW-DF2, so their agreement shows little, and RPBE has no dispersion, so it binds large fragments too weakly. A star marks what is adsorbed. Each fragment is alone in its cell on a clean face, where a film that grows is crowded and rough. Energies are electronic, with no zero-point energy unless they say so. The slab is Al48Ru36, with its lowest 48 atoms held, in a cell of 1.07 nm² by 25 Å, with a dipole correction. Its k-mesh is 2×2 shifted for structures and 3×3 for energies, which are extrapolated from a Gaussian smearing of 0.2 eV. Each energy had a search for lower electronic states. rev-vdW-DF2's also tested for a magnet, and the other methods have spin only where it found one. Wavenumbers are with the slab held still, so by the reduced mass the stretch of a bond to one of its atoms is too low, by up to about half where that atom is much the lighter. Reactants and products are each at their lowest found, and apart, from runs that aren't among those timed here. Atoms count as bonded within 1.22 times the sum of their covalent radii plus 0.1 Å, and hollows of different stacking aren't told apart.", "search": "The learned potential PET-MAD began 18 scans and 40 guesses with the bonds half made, and refined the lowest, which it also tried at 24 other places. Another learned potential climbed from 32 copies of the lowest tops. DFT tried 1 of the lowest paths, and a lower one may exist. Moves between sites and conformers are taken to be faster than the step. One calculator jumped between all these structures, which is the likely cause of any warning on its trajectory's energy.", "known_errors": ["Against 15 barriers of small molecules on Ru, Rh, Ir and NiAl, derived from measurements (three are those of functionals that match molecular beams, one of them RPBE), the mean absolute error was 0.41 eV (46% of the mean size) in rev-vdW-DF2, 0.50 (55%) in r²SCAN+rVV10, 0.35 (39%) in optB88-vdW and 0.16 (18%) in RPBE. On average rev-vdW-DF2 put the 7 from the gas 0.56 eV (77%) too low, the 5 splittings on the surface 0.29 eV (31%) too low and the 3 recombinations 0.28 eV (22%) too high. In rev-vdW-DF2, 29 differences between them of over 0.2 eV (0.87 on average) were 58% off, and 86% had the right sign. So rev-vdW-DF2 missed our pass mark (0.2 eV and 25%, with differences under 50% off and 85% right in sign). RPBE met it. Trends between faces are barely tested. No measured case had a halogen, a precursor or a large ligand, or was on Mo or a silicide.", "In all 26 whole reactions that were checked against tabulated enthalpies (of metal halides, carbonyls and RuO₄), all four methods put the way from the gaseous precursor to the film too far uphill, by a mean 1.6 to 1.9 eV a molecule (47% to 57% of the mean size). Their spread doesn't show this error, and how it's shared among the steps is unknown.", "A random 162 steps were searched again on PET-MAD alone, about three times as hard and from another seed. In rev-vdW-DF2 its top was over 0.1 eV lower (about 14% of a typical barrier) in 24, and that much higher in 11. Only 10 of the lower ones were converged saddles that lead to the products, and those were at most 0.5 eV lower.", "As a test of the program alone, VASP made r²SCAN+rVV10 single points on the same structures for 1099 steps of smaller fragments without spin. Its barriers differed from our DFT code's by a mean 0.004 eV (0.6% of their mean size), and by at most 0.03."], "outcome": "The top is a saddle that was converged on DFT's forces, with a negative curvature along its mode. DFT relaxations from its two sides gave the structures before and after it. Those could stop at 0.05 eV/Å, so either may be a shelf and no true minimum.", "top_above_the_reactants_eV": {"rev-vdW-DF2": 0.56, "r²SCAN+rVV10": 0.62, "optB88-vdW": 0.53, "RPBE": 0.64, "range": "0.11 eV, 19% of their mean size (0.09 eV without RPBE)"}, "reaction_energy_eV": {"rev-vdW-DF2": 0.06, "r²SCAN+rVV10": 0.13, "optB88-vdW": 0.0, "RPBE": 0.06, "range": "0.13 eV, of values near zero (0.13 eV without RPBE)", "signs": "too near zero to tell"}, "rates": {"about": "By transition-state theory, at kT/h over the highest in free energy of the top and the two sides, with no tunnelling, diffusion or count of equivalent paths. Where two fragments meet, a constant is per site, and is to be multiplied by both coverages. The adsorbate's atoms vibrate harmonically on a rigid slab, with imaginary modes and those under 50 cm⁻¹ raised to that, which understates the entropy of what is loosely bound.", "°C": [200, 300, 400], "forward": {"rev-vdW-DF2_zero_point_change_to_the_top_eV": -0.02, "rev-vdW-DF2_prefactor_over_the_top_at_300_°C_per_s": "2.1e+12", "log10_rate_constant_per_s": {"rev-vdW-DF2": [6.5, 7.5, 8.3], "r²SCAN+rVV10": [5.9, 7.0, 7.8], "optB88-vdW": [6.8, 7.8, 8.5], "RPBE": [5.6, 6.8, 7.6], "range": [1.2, 1.0, 0.9], "range_without_RPBE": [0.9, 0.8, 0.7]}}, "backward": {"rev-vdW-DF2_zero_point_change_to_the_top_eV": -0.01, "rev-vdW-DF2_prefactor_over_the_top_at_300_°C_per_s": "1.9e+12", "log10_rate_constant_per_s": {"rev-vdW-DF2": [7.1, 8.0, 8.6], "r²SCAN+rVV10": [7.2, 8.1, 8.7], "optB88-vdW": [6.8, 7.7, 8.4], "RPBE": [6.2, 7.2, 8.0], "range": [1.0, 0.9, 0.7], "range_without_RPBE": [0.4, 0.4, 0.3]}}}, "in_rev-vdW-DF2": {"apart": {"RuCl*": "Ru to 4 Al and 1 Ru", "Ru*": "Ru to 4 Al and 1 Ru", "Cl*": "Cl to 1 Al"}, "along_the_path": {"before": {"eV_against_the_top_on_the_structures_mesh": -0.28, "parting_Ru1–Cl2_Å": 2.39, "bonded": "Ru to 4 Al and 1 Ru; Cl to 1 Al"}, "top": {"eV_against_the_top_on_the_structures_mesh": 0.0, "parting_Ru1–Cl2_Å": 3.09, "bonded": "Ru to 4 Al and 1 Ru; Cl to 1 Al"}, "after": {"eV_against_the_top_on_the_structures_mesh": -0.42, "parting_Ru1–Cl2_Å": 4.81, "bonded": "Ru to 4 Al and 1 Ru; Cl to 1 Al"}}, "at_the_top": {"bonds_to_the_slab_Å": {"Ru1–Al(s)": [2.45, 2.45, 2.47, 2.47], "Ru1–Ru(s)": [2.95], "Cl2–Al(s)": [2.42]}, "bader_charge_e": -2.64, "bader_charges_e": {"Ru1": -1.82, "Cl2": -0.82}, "work_function_eV": {"clean": 3.36, "with_it": 4.04}, "d_band_centre_of_the_bonded_atoms_when_clean_eV": -1.24, "largest_move_of_a_slab_atom_Å": 0.2, "wavenumbers_cm-1": "88i 66 121 132 188 195", "structure_Å": "Ru1 0.00 0.00 1.54; Cl2 1.34 -2.67 2.31; Ru(s) -0.05 0.01 -1.41; Al(s) -0.46 1.99 0.17; Al(s) 1.93 0.41 0.09; Al(s) -2.00 -0.38 0.14; Al(s) 0.40 -2.03 0.18"}}, "run_times": ["a search for a fragment's poses with the learned potential PET-MAD (86 atoms): 131 s on 16 vCPUs (AMD EPYC).", "a search for a step's saddles with the learned potential PET-MAD (86 atoms): 477 s on 16 vCPUs (AMD EPYC).", "rev-vdW-DF2 search for a saddle and its ends in our DFT code, with the learned potential PET-MAD choosing the steps (86 atoms): 470 s on 16 vCPUs (AMD EPYC).", "rev-vdW-DF2 relaxation of a slab in our DFT code (84 atoms): 28 s on 16 vCPUs (AMD EPYC).", "rev-vdW-DF2 single point on a slab in our DFT code, with a search for lower electronic states, 3 runs (84 to 86 atoms): 19 to 299 s each on 16 vCPUs (AMD EPYC).", "r²SCAN+rVV10 single point on a slab in our DFT code, with a search for lower electronic states, 2 runs (84 to 86 atoms): 89 to 203 s each on 16 vCPUs (AMD EPYC).", "optB88-vdW single point on a slab in our DFT code, with a search for lower electronic states, 2 runs (84 to 86 atoms): 42 to 61 s each on 16 vCPUs (AMD EPYC).", "RPBE single point on a slab in our DFT code, with a search for lower electronic states, 2 runs (84 to 86 atoms): 21 to 55 s each on 16 vCPUs (AMD EPYC).", "searches for saddles and their ends with a learned potential, and not DFT (86 atoms): 16 s on one shared H100.", "rev-vdW-DF2 force constants of an adsorbate by finite differences in our DFT code (86 atoms): 195 s on 16 vCPUs (AMD EPYC)."]}